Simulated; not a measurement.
{"material": "Fd-3m C(110) on monolayer HfS₂", "what": "A dielectric film's permittivity, and the inverse capacitance of its ideal interface, calculated in r²SCAN+rVV10", "check_against_measurements": "The interface capacitance from this method failed its check against measurements, so it is only an ideal, abrupt interface's and shouldn't be taken for a real device's. On six measured capacitors it did worse than guessing, being about 60 m²/F too low for two of amorphous Al₂O₃, for which sapphire stood in, and from 7 too low to 9 too high for the others. The permittivities were far better than guessing, but also missed the bars that were set beforehand: the static one through a few crystals with soft modes, and the electronic one narrowly.", "cell": {"method": "Both lattices are from r²SCAN+rVV10 in VASP, and the channel is strained to fit the film. This is the pair's smallest fit, whose faces needn't be those that would grow. The learned potential PET-MAD, with D3's dispersion, relaxed 32 placings and chose the endings and how the two lie, on a thicker channel that was then cut to one layer. r²SCAN+rVV10 in our DFT code then relaxed the stack to 0.01 eV/Å, within any symmetry that it nearly had, and with the channel's furthest plane of atoms held where that potential left it. The DFT runs have no spin. It wasn't searched for unstable modes, and nothing tests whether the two would react.", "film": {"bulk_lattice_lengths_A": [3.559, 3.559, 3.559], "atoms": 180, "thickness_between_outer_atoms_A": 21.0, "plane_at_the_interface_before_relaxing": "10 C"}, "channel": {"bulk_lattice_lengths_A": [3.63, 3.63, 5.885], "atoms": 12, "thickness_between_outer_atoms_A": 3.8, "plane_at_the_interface_before_relaxing": "4 S", "strain_in_the_plane": "+0.1% and −2.0%"}, "shortest_distance_across": "1.86 Å, from the channel's S to the film's C"}, "warnings": ["Hydrogen closes the film's outer face.", "The film meets the channel with a bare cut of its crystal, whose atoms lack neighbours. A real, passivated face may lie further off, and each Å of vacuum adds 11.3 m²/F."], "with_frozen_ions": {"method": "r²SCAN+rVV10, with electrons and then holes drawn in by a charged sheet over the film. The ions are frozen.", "program": "our DFT code", "no_value": "The gate changed the filling of the film's own levels by more than our limit, which is 2% of the added carriers, with both electrons and holes. That says nothing of a real stack's leakage, since this functional's gaps are too narrow and the levels may belong to the film's cut faces."}, "bulk_crystal": {"method": "The dielectric response of the film's bulk crystal in r²SCAN+rVV10, along the film's normal, at 0 K and in a fixed cell", "program": "our DFT code", "known_error": "Against measurements, the electronic value was 5% too high on average (41 crystals). The static one was a median of 5% off (43), but up to 60% too high where a mode is soft, and over three times too high in rutile.", "pressure_at_this_lattice_GPa": -0.5, "static_permittivity": 5.79, "electronic_permittivity": 5.79}, "structure": {"about": "As relaxed above. The first 180 atoms are the film's.", "cell_in_the_plane_A": [[0.0, 3.559], [-12.582, 0.0]], "symbols": "C C C C C C C C C C C C C C C C C C C C C C C C C C C C C C C C C C H H C C C C C C C C C C C C C C C C C C C C C C C C C C C C C C C C C C H H C C C C C C C C C C C C C C C C C C C C C C C C C C C C C C C C C C H H C C C C C C C C C C C C C C C C C C C C C C C C C C C C C C C C C C H H C C C C C C C C C C C C C C C C C C C C C C C C C C C C C C C C C C H H S Hf S S Hf S S Hf S S Hf S", "positions_A": "-8.81 2.66 31.59; -10.07 1.81 31.59; -10.07 0.90 30.36; -8.81 0.02 30.36; -8.81 2.68 29.10; -10.07 1.79 29.10; -10.07 0.90 27.84; -8.81 0.01 27.84; -8.81 2.68 26.58; -10.07 1.79 26.58; -10.07 0.90 25.32; -8.81 0.01 25.32; -8.81 2.68 24.07; -10.07 1.79 24.07; -10.07 0.90 22.81; -8.81 0.01 22.81; -8.81 2.68 21.55; -10.07 1.79 21.55; -10.07 0.90 20.29; -8.81 0.01 20.29; -8.81 2.68 19.03; -10.07 1.79 19.03; -10.07 0.90 17.77; -8.81 0.01 17.77; -8.81 2.68 16.51; -10.07 1.79 16.51; -10.07 0.90 15.25; -8.81 0.01 15.24; -8.81 2.68 13.97; -10.07 1.79 13.98; -10.07 0.89 12.70; -8.82 0.02 12.68; -8.84 2.65 11.46; -10.06 1.80 11.47; -8.81 3.26 32.50; -10.07 1.21 32.50; -6.29 2.66 31.59; -7.55 1.81 31.59; -7.55 0.90 30.36; -6.29 0.02 30.36; -6.29 2.68 29.10; -7.55 1.79 29.10; -7.55 0.90 27.84; -6.29 0.01 27.84; -6.29 2.68 26.58; -7.55 1.79 26.58; -7.55 0.90 25.32; -6.29 0.01 25.32; -6.29 2.68 24.07; -7.55 1.79 24.07; -7.55 0.90 22.81; -6.29 0.01 22.81; -6.30 2.68 21.55; -7.55 1.79 21.55; -7.55 0.90 20.29; -6.30 0.01 20.29; -6.30 2.68 19.03; -7.55 1.79 19.03; -7.55 0.90 17.77; -6.30 0.01 17.78; -6.30 2.68 16.52; -7.56 1.79 16.51; -7.56 0.90 15.25; -6.30 0.02 15.26; -6.30 2.68 14.01; -7.56 1.80 13.98; -7.56 0.90 12.71; -6.29 0.05 12.73; -6.23 2.60 11.66; -7.51 1.87 11.49; -6.29 3.26 32.51; -7.55 1.21 32.50; -3.78 2.66 31.59; -5.04 1.81 31.59; -5.04 0.90 30.36; -3.78 0.02 30.36; -3.78 2.68 29.10; -5.04 1.79 29.10; -5.04 0.90 27.84; -3.78 0.01 27.84; -3.78 2.68 26.58; -5.04 1.79 26.58; -5.04 0.90 25.32; -3.78 0.01 25.32; -3.78 2.68 24.07; -5.04 1.79 24.07; -5.04 0.90 22.81; -3.78 0.01 22.81; -3.78 2.68 21.55; -5.04 1.79 21.55; -5.04 0.90 20.29; -3.78 0.01 20.30; -3.78 2.68 19.04; -5.04 1.79 19.04; -5.04 0.90 17.78; -3.78 0.01 17.78; -3.78 2.68 16.53; -5.04 1.79 16.53; -5.04 0.90 15.27; -3.78 0.02 15.27; -3.78 2.68 14.03; -5.04 1.80 14.02; -5.03 0.87 12.73; -3.77 0.05 12.74; -3.75 2.58 11.70; -5.02 1.91 11.66; -3.78 3.26 32.51; -5.04 1.21 32.51; -1.26 2.66 31.59; -2.52 1.81 31.59; -2.52 0.90 30.36; -1.26 0.02 30.36; -1.26 2.68 29.10; -2.52 1.79 29.10; -2.52 0.90 27.84; -1.26 0.01 27.84; -1.26 2.68 26.58; -2.52 1.79 26.58; -2.52 0.90 25.32; -1.26 0.01 25.32; -1.26 2.68 24.07; -2.52 1.79 24.07; -2.52 0.90 22.81; -1.26 0.01 22.81; -1.26 2.68 21.55; -2.52 1.79 21.55; -2.52 0.90 20.30; -1.26 0.01 20.30; -1.26 2.68 19.04; -2.52 1.79 19.04; -2.52 0.90 17.78; -1.26 0.01 17.78; -1.26 2.68 16.53; -2.52 1.79 16.53; -2.52 0.90 15.28; -1.26 0.01 15.27; -1.26 2.68 14.02; -2.52 1.80 14.03; -2.52 0.87 12.75; -1.26 0.05 12.74; -1.27 2.57 11.67; -2.54 1.90 11.70; -1.26 3.26 32.51; -2.52 1.21 32.51; -11.33 2.66 31.59; 0.00 1.81 31.59; 0.00 0.90 30.36; -11.33 0.02 30.36; -11.33 2.68 29.10; 0.00 1.79 29.10; 0.00 0.90 27.84; -11.33 0.01 27.84; -11.33 2.68 26.58; 0.00 1.79 26.58; 0.00 0.90 25.32; -11.33 0.01 25.32; -11.33 2.68 24.07; 0.00 1.79 24.07; 0.00 0.90 22.81; -11.33 0.01 22.81; -11.33 2.68 21.55; 0.00 1.79 21.55; 0.00 0.90 20.29; -11.33 0.01 20.29; -11.33 2.68 19.03; 0.00 1.79 19.04; 0.00 0.90 17.78; -11.33 0.01 17.77; -11.32 2.68 16.51; 0.00 1.79 16.52; 0.00 0.90 15.27; -11.32 0.01 15.25; -11.33 2.68 13.99; -12.58 1.79 14.02; -0.01 0.87 12.74; -11.33 0.02 12.73; -11.36 2.62 11.52; -0.06 1.87 11.67; -11.33 3.26 32.50; 0.00 1.21 32.51; -9.03 3.24 7.48; -9.78 1.49 9.22; -7.35 1.14 9.77; -5.98 1.15 6.31; -6.69 2.84 7.92; -4.45 3.03 8.93; -2.43 3.02 6.00; -3.62 1.24 7.37; -1.78 1.26 9.01; -11.63 1.28 6.92; -0.56 3.05 7.70; -11.52 3.37 9.82"}, "run_times": ["structure search with the learned potential PET-MAD and D3 (204 atoms): 810 s on 16 vCPUs (AMD EPYC).", "r²SCAN+rVV10 relaxation of the stack in our DFT code (192 atoms): 429 s on 32 vCPUs (AMD EPYC).", "r²SCAN+rVV10 gating of the stack with frozen ions in our DFT code, 2 runs (192 atoms): 417 to 430 s each on 16 vCPUs (AMD EPYC).", "r²SCAN+rVV10 dielectric response of the bulk crystal in our DFT code (2 atoms): 11 s on 16 vCPUs (AMD EPYC)."]}